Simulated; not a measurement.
{"formula": "LaYAgIn", "space_group": "F-43m", "property": "plasma frequency and Fermi velocity", "method": {"name": "r²SCAN", "program": "The DFT code and BoltzTraP2 26.3.1", "known_error": "In our tests on 28 metals, its plasma frequencies missed the measured ones by 13% in the median and were mostly too high, most of all in the magnets Fe and FeSn, at 1.7 and 2.6 times the measured."}, "notes": ["BoltzTraP2 interpolated the bands from 2925 irreducible k-points. The sums over the Fermi surface are at 300 K, without spin–orbit coupling. The plasma frequency is Drude's, unscreened. All electrons are taken to have one mean free path λ, which isn't calculated. Correlations that make electrons heavier are left out."], "structure": {"cell": {"a": 7.629}, "sites": [["La", "4a", 0, 0, 0], ["Y", "4b", 0.5, 0.5, 0.5], ["Ag", "4c", 0.25, 0.25, 0.25], ["In", "4d", 0.75, 0.75, 0.75]], "relaxed_in": "r²SCAN", "starting_structure": "a calculated one from the Alexandria database"}, "values": {"plasma_frequency_eV": 2.1, "rms_fermi_velocity_1e5_m_per_s": 2.35, "resistivity_times_mean_free_path_1e-16_ohm_m2": 31.2}, "ground_state": {"method": "r²SCAN", "program": "dft", "energy_above_hull_meV_per_atom": 34, "magnetic_order": "none"}, "notes_on_the_results": {"notes": ["On their own k-mesh, these sums have 0.85 states per eV and atom at the Fermi level."]}, "run_times": {"this_property": ["r²SCAN single point with band energies, 9 runs (4 atoms, 432 k-points): from 6 s (bands at 35 k-points) to 25 s (bands at 320 k-points) on 4 vCPUs (AMD EPYC), summing to 2.6 min.", "r²SCAN single point with band energies, 4 runs (4 atoms, 432 k-points): from 12 s (bands at 975 k-points) to 16 s (bands at 1,059 k-points) on 16 vCPUs (AMD EPYC), summing to 55 s.", "BoltzTraP2, band interpolation and Boltzmann transport, 6 runs (4 atoms): from 6 s (4 bands, 165 irreducible k-points) to 2.0 min (4 bands, 2,925 irreducible k-points) on 4 vCPUs (Intel Xeon), summing to 2.7 min.", "Together these used 36 vCPU-minutes."]}}